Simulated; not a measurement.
{"formula": "TiNb2O7", "space_group": "P1", "property": "electric field gradients and quadrupole couplings", "method": {"name": "r²SCAN", "program": "dft", "known_error": "In our tests on 74 crystals, 83 quadrupole couplings of various elements lay typically 10% from the measured ones, and within 25% four times in five, though small ones can be far off."}, "notes": ["The gradients are for atoms at rest. Vzz is the tensor's principal value of largest size. A coupling is the size of eQVzz/h, for the isotope's tabulated quadrupole moment Q (Stone, IAEA, INDC(NDS)-0833, 2021). A site's number counts its element's sites in the structure's order.", "The remaining notes are on the crystal's structure and ground state.", "The gap in r²SCAN is typically 20 to 30% too narrow, by our tests."], "caution": "Some of these results are doubtful; see the notes after them.", "structure": {"cell": {"a": 7.596, "b": 10.395, "c": 11.296, "alpha": 66.68, "beta": 80.31, "gamma": 79.5}, "sites": [["Ti", "1a", 0, 0, 0], ["Ti", "1a", 0.09, 0.6432, 0.0009], ["Ti", "1a", 0.3568, 0.2222, 0.3761], ["Ti", "1a", 0.4859, 0.3315, 0.7368], ["Ti", "1a", 0.5917, 0.6299, 0.0126], ["Ti", "1a", 0.7965, 0.0729, 0.7466], ["Nb", "1a", 0.044, 0.4879, 0.3581], ["Nb", "1a", 0.299, 0.0716, 0.7389], ["Nb", "1a", 0.3929, 0.6941, 0.7451], ["Nb", "1a", 0.4045, 0.3718, 0.0124], ["Nb", "1a", 0.428, 0.8642, 0.3731], ["Nb", "1a", 0.5015, 0.9967, 0.0039], ["Nb", "1a", 0.5365, 0.4885, 0.3744], ["Nb", "1a", 0.8519, 0.2131, 0.3892], ["Nb", "1a", 0.8874, 0.7116, 0.7405], ["Nb", "1a", 0.9064, 0.3718, 0.014], ["Nb", "1a", 0.933, 0.8576, 0.3578], ["Nb", "1a", 0.9824, 0.3363, 0.7343], ["O", "1a", 0.0076, 0.4155, 0.5598], ["O", "1a", 0.0308, 0.1042, 0.777], ["O", "1a", 0.0489, 0.8209, 0.9901], ["O", "1a", 0.071, 0.5501, 0.1757], ["O", "1a", 0.0921, 0.2677, 0.3766], ["O", "1a", 0.1309, 0.6885, 0.7964], ["O", "1a", 0.1471, 0.4245, 0.995], ["O", "1a", 0.1893, 0.8544, 0.3795], ["O", "1a", 0.2442, 0.2827, 0.7497], ["O", "1a", 0.2579, 0.0193, 0.9535], ["O", "1a", 0.3021, 0.4344, 0.3711], ["O", "1a", 0.3199, 0.157, 0.5655], ["O", "1a", 0.341, 0.8847, 0.7584], ["O", "1a", 0.3581, 0.6022, 0.9715], ["O", "1a", 0.3821, 0.2906, 0.1874], ["O", "1a", 0.4019, 0.0411, 0.3894], ["O", "1a", 0.4171, 0.7538, 0.572], ["O", "1a", 0.4329, 0.4846, 0.7899], ["O", "1a", 0.4577, 0.2204, 0.9568], ["O", "1a", 0.4683, 0.9523, 0.1782], ["O", "1a", 0.489, 0.6699, 0.3602], ["O", "1a", 0.5089, 0.4105, 0.5646], ["O", "1a", 0.5318, 0.1024, 0.7777], ["O", "1a", 0.5486, 0.8166, 0.9936], ["O", "1a", 0.57, 0.5482, 0.181], ["O", "1a", 0.5917, 0.2667, 0.3781], ["O", "1a", 0.6308, 0.6885, 0.7926], ["O", "1a", 0.6458, 0.4268, 0.9962], ["O", "1a", 0.6932, 0.8424, 0.3799], ["O", "1a", 0.7422, 0.2829, 0.7512], ["O", "1a", 0.7587, 0.0199, 0.9517], ["O", "1a", 0.8007, 0.4383, 0.3711], ["O", "1a", 0.8214, 0.1572, 0.5728], ["O", "1a", 0.8392, 0.8919, 0.7567], ["O", "1a", 0.8579, 0.6032, 0.9727], ["O", "1a", 0.883, 0.2901, 0.188], ["O", "1a", 0.8921, 0.035, 0.3902], ["O", "1a", 0.919, 0.758, 0.5703], ["O", "1a", 0.9322, 0.4894, 0.7892], ["O", "1a", 0.9565, 0.2219, 0.9565], ["O", "1a", 0.965, 0.9528, 0.1721], ["O", "1a", 1.0054, 0.6673, 0.3586]], "relaxed_in": "r²SCAN", "starting_structure": "a calculated one from the Materials Project"}, "values": {"sites": {"Ti1": {"Vzz_1e21_V_per_m2": 1.61, "asymmetry": 0.27, "isotope": "49Ti", "quadrupole_coupling_size_MHz": 9.64, "highest_NQR_line_MHz": 2.05}, "Ti2": {"Vzz_1e21_V_per_m2": 2.11, "asymmetry": 0.84, "isotope": "49Ti", "quadrupole_coupling_size_MHz": 12.6, "highest_NQR_line_MHz": 2.5}, "Ti3": {"Vzz_1e21_V_per_m2": 0.67, "asymmetry": 0.59, "isotope": "49Ti", "quadrupole_coupling_size_MHz": 3.98, "highest_NQR_line_MHz": 0.822}, "Ti4": {"Vzz_1e21_V_per_m2": 3.31, "asymmetry": 0.09, "isotope": "49Ti", "quadrupole_coupling_size_MHz": 19.8, "highest_NQR_line_MHz": 4.24}, "Ti5": {"Vzz_1e21_V_per_m2": -2.2, "asymmetry": 0.9, "isotope": "49Ti", "quadrupole_coupling_size_MHz": 13.2, "highest_NQR_line_MHz": 2.57}, "Ti6": {"Vzz_1e21_V_per_m2": 2.74, "asymmetry": 0.43, "isotope": "49Ti", "quadrupole_coupling_size_MHz": 16.4, "highest_NQR_line_MHz": 3.44}, "Nb1": {"Vzz_1e21_V_per_m2": -1.48, "asymmetry": 0.38, "Vzz_axis": "at 59° to its shortest bond (to O)", "isotope": "93Nb", "quadrupole_coupling_size_MHz": 11.5, "highest_NQR_line_MHz": 1.89}, "Nb2": {"Vzz_1e21_V_per_m2": 3.95, "asymmetry": 0.9, "Vzz_axis": "along a", "isotope": "93Nb", "quadrupole_coupling_size_MHz": 30.6, "highest_NQR_line_MHz": 4.75}, "Nb3": {"Vzz_1e21_V_per_m2": -2.89, "asymmetry": 1.0, "isotope": "93Nb", "quadrupole_coupling_size_MHz": 22.3, "highest_NQR_line_MHz": 3.4}, "Nb4": {"Vzz_1e21_V_per_m2": 5.34, "asymmetry": 0.72, "Vzz_axis": "at 59° to its shortest bond (to O)", "isotope": "93Nb", "quadrupole_coupling_size_MHz": 41.3, "highest_NQR_line_MHz": 6.58}, "Nb5": {"Vzz_1e21_V_per_m2": 13.9, "asymmetry": 0.95, "Vzz_axis": "towards a neighbouring O", "isotope": "93Nb", "quadrupole_coupling_size_MHz": 107, "highest_NQR_line_MHz": 16.5}, "Nb6": {"Vzz_1e21_V_per_m2": 4.88, "asymmetry": 0.54, "Vzz_axis": "at 24° to its shortest bond (to O)", "isotope": "93Nb", "quadrupole_coupling_size_MHz": 37.7, "highest_NQR_line_MHz": 6.14}, "Nb7": {"Vzz_1e21_V_per_m2": -2.43, "asymmetry": 0.57, "Vzz_axis": "towards a neighbouring O", "isotope": "93Nb", "quadrupole_coupling_size_MHz": 18.8, "highest_NQR_line_MHz": 3.05}, "Nb8": {"Vzz_1e21_V_per_m2": 2.63, "asymmetry": 0.18, "Vzz_axis": "at 24° to its shortest bond (to O)", "isotope": "93Nb", "quadrupole_coupling_size_MHz": 20.3, "highest_NQR_line_MHz": 3.38}, "Nb9": {"Vzz_1e21_V_per_m2": 3.38, "asymmetry": 0.3, "Vzz_axis": "at 41° to its shortest bond (to O)", "isotope": "93Nb", "quadrupole_coupling_size_MHz": 26.1, "highest_NQR_line_MHz": 4.32}, "Nb10": {"Vzz_1e21_V_per_m2": 5.05, "asymmetry": 0.83, "Vzz_axis": "at 58° to its shortest bond (to O)", "isotope": "93Nb", "quadrupole_coupling_size_MHz": 39.1, "highest_NQR_line_MHz": 6.13}, "Nb11": {"Vzz_1e21_V_per_m2": 13.5, "asymmetry": 0.97, "Vzz_axis": "towards a neighbouring O", "isotope": "93Nb", "quadrupole_coupling_size_MHz": 104, "highest_NQR_line_MHz": 16.0}, "Nb12": {"Vzz_1e21_V_per_m2": 6.79, "asymmetry": 0.53, "Vzz_axis": "at 72° to its shortest bond (to O)", "isotope": "93Nb", "quadrupole_coupling_size_MHz": 52.5, "highest_NQR_line_MHz": 8.55}, "O1": {"Vzz_1e21_V_per_m2": -1.35, "asymmetry": 0.18, "isotope": "17O", "quadrupole_coupling_size_MHz": 0.836, "highest_NQR_line_MHz": 0.249}, "O2": {"Vzz_1e21_V_per_m2": -2.53, "asymmetry": 0.72, "isotope": "17O", "quadrupole_coupling_size_MHz": 1.56, "highest_NQR_line_MHz": 0.433}, "O3": {"Vzz_1e21_V_per_m2": 1.78, "asymmetry": 0.46, "isotope": "17O", "quadrupole_coupling_size_MHz": 1.1, "highest_NQR_line_MHz": 0.319}, "O4": {"Vzz_1e21_V_per_m2": -1.95, "asymmetry": 0.36, "isotope": "17O", "quadrupole_coupling_size_MHz": 1.21, "highest_NQR_line_MHz": 0.354}, "O5": {"Vzz_1e21_V_per_m2": 3.17, "asymmetry": 0.59, "isotope": "17O", "quadrupole_coupling_size_MHz": 1.96, "highest_NQR_line_MHz": 0.555}, "O6": {"Vzz_1e21_V_per_m2": 3.44, "asymmetry": 0.67, "isotope": "17O", "quadrupole_coupling_size_MHz": 2.13, "highest_NQR_line_MHz": 0.594}, "O7": {"Vzz_1e21_V_per_m2": 3.88, "asymmetry": 0.88, "isotope": "17O", "quadrupole_coupling_size_MHz": 2.4, "highest_NQR_line_MHz": 0.648}, "O8": {"Vzz_1e21_V_per_m2": -1.39, "asymmetry": 0.84, "isotope": "17O", "quadrupole_coupling_size_MHz": 0.861, "highest_NQR_line_MHz": 0.234}, "O9": {"Vzz_1e21_V_per_m2": -4.37, "asymmetry": 0.82, "isotope": "17O", "quadrupole_coupling_size_MHz": 2.7, "highest_NQR_line_MHz": 0.736}, "O10": {"Vzz_1e21_V_per_m2": 3.78, "asymmetry": 0.79, "isotope": "17O", "quadrupole_coupling_size_MHz": 2.34, "highest_NQR_line_MHz": 0.64}, "O11": {"Vzz_1e21_V_per_m2": 3.22, "asymmetry": 0.43, "isotope": "17O", "quadrupole_coupling_size_MHz": 1.99, "highest_NQR_line_MHz": 0.578}, "O12": {"Vzz_1e21_V_per_m2": -2.3, "asymmetry": 0.33, "isotope": "17O", "quadrupole_coupling_size_MHz": 1.43, "highest_NQR_line_MHz": 0.419}, "O13": {"Vzz_1e21_V_per_m2": -2.26, "asymmetry": 0.37, "isotope": "17O", "quadrupole_coupling_size_MHz": 1.4, "highest_NQR_line_MHz": 0.409}, "O14": {"Vzz_1e21_V_per_m2": -1.8, "asymmetry": 0.99, "isotope": "17O", "quadrupole_coupling_size_MHz": 1.11, "highest_NQR_line_MHz": 0.295}, "O15": {"Vzz_1e21_V_per_m2": -0.94, "asymmetry": 0.71, "isotope": "17O", "quadrupole_coupling_size_MHz": 0.584, "highest_NQR_line_MHz": 0.162}, "O16": {"Vzz_1e21_V_per_m2": -0.86, "asymmetry": 0.9, "isotope": "17O", "quadrupole_coupling_size_MHz": 0.534, "highest_NQR_line_MHz": 0.144}, "O17": {"Vzz_1e21_V_per_m2": 1.02, "asymmetry": 0.34, "isotope": "17O", "quadrupole_coupling_size_MHz": 0.631, "highest_NQR_line_MHz": 0.185}, "O18": {"Vzz_1e21_V_per_m2": 2.38, "asymmetry": 0.34, "isotope": "17O", "quadrupole_coupling_size_MHz": 1.47, "highest_NQR_line_MHz": 0.433}, "O19": {"Vzz_1e21_V_per_m2": 2.2, "asymmetry": 0.04, "isotope": "17O", "quadrupole_coupling_size_MHz": 1.36, "highest_NQR_line_MHz": 0.409}, "O20": {"Vzz_1e21_V_per_m2": 1.75, "asymmetry": 0.4, "isotope": "17O", "quadrupole_coupling_size_MHz": 1.08, "highest_NQR_line_MHz": 0.316}, "O21": {"Vzz_1e21_V_per_m2": -0.7, "asymmetry": 0.67, "isotope": "17O", "quadrupole_coupling_size_MHz": 0.432, "highest_NQR_line_MHz": 0.121}, "O22": {"Vzz_1e21_V_per_m2": 1.4, "asymmetry": 0.76, "isotope": "17O", "quadrupole_coupling_size_MHz": 0.865, "highest_NQR_line_MHz": 0.238}, "O23": {"Vzz_1e21_V_per_m2": -2.42, "asymmetry": 0.84, "isotope": "17O", "quadrupole_coupling_size_MHz": 1.5, "highest_NQR_line_MHz": 0.407}, "O24": {"Vzz_1e21_V_per_m2": 1.89, "asymmetry": 0.67, "isotope": "17O", "quadrupole_coupling_size_MHz": 1.17, "highest_NQR_line_MHz": 0.328}, "O25": {"Vzz_1e21_V_per_m2": -2.0, "asymmetry": 0.51, "isotope": "17O", "quadrupole_coupling_size_MHz": 1.24, "highest_NQR_line_MHz": 0.356}, "O26": {"Vzz_1e21_V_per_m2": 3.2, "asymmetry": 0.31, "isotope": "17O", "quadrupole_coupling_size_MHz": 1.98, "highest_NQR_line_MHz": 0.584}, "O27": {"Vzz_1e21_V_per_m2": 3.42, "asymmetry": 0.31, "isotope": "17O", "quadrupole_coupling_size_MHz": 2.11, "highest_NQR_line_MHz": 0.623}, "O28": {"Vzz_1e21_V_per_m2": -4.05, "asymmetry": 0.94, "isotope": "17O", "quadrupole_coupling_size_MHz": 2.51, "highest_NQR_line_MHz": 0.67}, "O29": {"Vzz_1e21_V_per_m2": 1.38, "asymmetry": 0.91, "isotope": "17O", "quadrupole_coupling_size_MHz": 0.855, "highest_NQR_line_MHz": 0.229}, "O30": {"Vzz_1e21_V_per_m2": -4.19, "asymmetry": 0.83, "isotope": "17O", "quadrupole_coupling_size_MHz": 2.6, "highest_NQR_line_MHz": 0.706}, "O31": {"Vzz_1e21_V_per_m2": 3.69, "asymmetry": 0.77, "isotope": "17O", "quadrupole_coupling_size_MHz": 2.28, "highest_NQR_line_MHz": 0.627}, "O32": {"Vzz_1e21_V_per_m2": 3.36, "asymmetry": 0.64, "isotope": "17O", "quadrupole_coupling_size_MHz": 2.08, "highest_NQR_line_MHz": 0.584}, "O33": {"Vzz_1e21_V_per_m2": -2.01, "asymmetry": 0.3, "isotope": "17O", "quadrupole_coupling_size_MHz": 1.24, "highest_NQR_line_MHz": 0.367}, "O34": {"Vzz_1e21_V_per_m2": -2.2, "asymmetry": 0.64, "isotope": "17O", "quadrupole_coupling_size_MHz": 1.36, "highest_NQR_line_MHz": 0.383}, "O35": {"Vzz_1e21_V_per_m2": -2.22, "asymmetry": 0.82, "isotope": "17O", "quadrupole_coupling_size_MHz": 1.37, "highest_NQR_line_MHz": 0.374}, "O36": {"Vzz_1e21_V_per_m2": 0.9, "asymmetry": 0.87, "isotope": "17O", "quadrupole_coupling_size_MHz": 0.554, "highest_NQR_line_MHz": 0.15}, "O37": {"Vzz_1e21_V_per_m2": 1.09, "asymmetry": 0.61, "isotope": "17O", "quadrupole_coupling_size_MHz": 0.677, "highest_NQR_line_MHz": 0.191}, "O38": {"Vzz_1e21_V_per_m2": 0.92, "asymmetry": 0.79, "isotope": "17O", "quadrupole_coupling_size_MHz": 0.572, "highest_NQR_line_MHz": 0.157}, "O39": {"Vzz_1e21_V_per_m2": 2.4, "asymmetry": 0.1, "isotope": "17O", "quadrupole_coupling_size_MHz": 1.49, "highest_NQR_line_MHz": 0.445}, "O40": {"Vzz_1e21_V_per_m2": 2.06, "asymmetry": 0.05, "isotope": "17O", "quadrupole_coupling_size_MHz": 1.27, "highest_NQR_line_MHz": 0.381}, "O41": {"Vzz_1e21_V_per_m2": 1.75, "asymmetry": 0.02, "isotope": "17O", "quadrupole_coupling_size_MHz": 1.08, "highest_NQR_line_MHz": 0.324}, "O42": {"Vzz_1e21_V_per_m2": -0.94, "asymmetry": 0.81, "isotope": "17O", "quadrupole_coupling_size_MHz": 0.581, "highest_NQR_line_MHz": 0.159}}}, "ground_state": {"method": "r²SCAN", "program": "dft", "energy_above_hull_meV_per_atom": 5, "magnetic_order": "none"}, "notes_on_the_results": {"notes": ["By Löwdin's projections, Nb11's d orbitals hold 2.95 electrons, and dxy + dx²−y² − (dxz + dyz)/2 − dz² is +0.08, with z along the axis of Vzz; Nb12's d orbitals hold 3.04 electrons, and dxy + dx²−y² − (dxz + dyz)/2 − dz² is +0.08, with z along the axis of Vzz; Nb5's d orbitals hold 2.95 electrons, and dxy + dx²−y² − (dxz + dyz)/2 − dz² is +0.12, with z along the axis of Vzz. These counts move charge from anions to cations, so they compare only between sites with like neighbours, and to about 0.03 electron. A positive imbalance makes Vzz more positive, but uneven p orbitals, which aren't counted, often outweigh it.", "Where the asymmetry is near 1, Vzz's sign and axis say little."]}, "run_times": {"this_property": ["r²SCAN single point with electric field gradients (60 atoms, 60 k-points): 1.8 min on 16 vCPUs (AMD EPYC).", "r²SCAN single point (60 atoms, 60 k-points): 2.1 min on 16 vCPUs (AMD EPYC).", "Together these used 62 vCPU-minutes."]}}